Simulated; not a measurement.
{"formula": "GaAlCl4", "space_group": "Pnna", "property": "spin–orbit splittings at the band edges", "method": {"name": "r²SCAN with spin–orbit coupling", "program": "dft", "known_error": "In our tests on 11 semiconductors with no atom heavier than tellurium, r²SCAN's split-off energies were typically 5% under the measured ones (in Carrier and Wei, arXiv:cond-mat/0403409), while its gaps are usually too narrow, and its spin splittings have had only one test against measurement (Sakano et al., arXiv:1205.3005)."}, "notes": ["The bands, and so the gap, were made self-consistent with spin–orbit coupling, with no atom moved.", "The crystal has an inversion, which with time reversal keeps every level twofold, so no band's spins are split.", "Coordinates of k are in the reciprocal axes of the conventional cell.", "The remaining notes are on the crystal's structure and ground state.", "The gap of a halide in r²SCAN+rVV10 is typically 25 to 35% too narrow, by our tests."], "structure": {"cell": {"a": 7.114, "b": 9.401, "c": 9.388}, "sites": [["Ga", "4d", 0.1673, 0.25, 0.25], ["Al", "4c", 0.25, 0, 0.6826], ["Cl", "8e", 0.0093, 0.0443, 0.8138], ["Cl", "8e", 0.1685, 0.6786, 0.9466]], "relaxed_in": "r²SCAN+rVV10", "starting_structure": "a calculated one from the Materials Project"}, "values": {"r²SCAN_gap_without_the_coupling_eV": 4.69, "r²SCAN_gap_with_the_coupling_eV": 4.68, "valence_top_at": "near k = (0, 0.42, 0)", "conduction_bottom_at": "near k = (0.5, 0.08, 0.5)", "valence_spin_splitting_meV": 0, "valence_spin_splitting_coefficient_α_eV_Å": 0, "conduction_spin_splitting_meV": 0, "conduction_spin_splitting_coefficient_α_eV_Å": 0}, "ground_state": {"method": "r²SCAN+rVV10", "program": "dft", "energy_above_hull_meV_per_atom": 30, "magnetic_order": "none"}, "notes_on_the_results": {"notes": ["Without the coupling, neither edge is a threefold level that lies clear of the other bands, so no split-off energy is given.", "The remaining notes are on the crystal's structure and ground state.", "The crystal's relaxation began in space group P2_1/c with 24 atoms in the primitive cell, and ended within 0.03 Å of the higher symmetry of space group Pnna."]}, "run_times": {"this_property": ["r²SCAN single point (24 atoms, 16 k-points): 15 s on 4 vCPUs (AMD EPYC).", "r²SCAN single point (24 atoms, 72 k-points): 12 s on 16 vCPUs (AMD EPYC).", "r²SCAN single point with band energies, 3 runs (24 atoms, 16 k-points): from 18 s (bands at 51 k-points) to 21 s (bands at 59 k-points) on 16 vCPUs (AMD EPYC), summing to 58 s.", "r²SCAN+SOC single point with band energies (24 atoms, 16 k-points, with a search for the band edges over many further k-points): 27 s on 16 vCPUs (AMD EPYC).", "Together these used 27 vCPU-minutes."]}}